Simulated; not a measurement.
{"formula": "W2Ir5Pd", "space_group": "Amm2", "property": "Bader charges", "method": {"name": "r²SCAN, with Bader's analysis of the density", "program": "our DFT code", "known_error": "In our tests on over 100 crystals, our DFT code's and VASP's mean charges of an element differed by 0.01 e in the median, and by about 0.3 e at most, in perchlorates, where our DFT code's match a calculation with all the electrons."}, "notes": ["Sites are numbered by element in the order of the structure's list, and are given only where an element's atoms differ by 0.05 e or more.", "A Bader charge is not an oxidation state: in a salt it's usually smaller, and in an alloy it also counts how the atoms share the space.", "Our own script averages the atoms' charges, and gives any maximum of the density on a bond between two like atoms of a non-metal or metalloid to those atoms.", "Electrons between the atoms, as in an electride, count as an atom's unless the density has a maximum there.", "The values leave out spin–orbit coupling."], "structure": {"cell": {"a": 4.403, "b": 5.528, "c": 9.535}, "sites": [["W", "2a", 0, 0, 0], ["W", "2b", 0.5, 0, 0.3291], ["Ir", "2a", 0, 0, 0.5005], ["Ir", "4d", 0, 0.2483, 0.2499], ["Ir", "4e", 0.5, 0.2467, 0.5793], ["Pd", "2b", 0.5, 0, 0.8328]], "relaxed_in": "r²SCAN", "starting_structure": "a calculated one from the Open Quantum Materials Database"}, "values": {"mean_charges_e": {"W": 1.31, "Ir": -0.48, "Pd": -0.23}, "charges_of_unlike_sites_e": {"Ir1": -0.44, "Ir2": -0.5, "Ir3": -0.47}, "mean_basin_volumes_Å3": {"W": 12.3, "Ir": 15.6, "Pd": 13.5}}, "ground_state": {"method": "r²SCAN", "program": "our DFT code", "energy_above_hull_meV_per_atom": 72, "magnetic_order": "none"}, "run_times": {"this_property": ["Our DFT code, r²SCAN single point with Bader charges (8 atoms, 756 k-points): 51 s on 4 vCPUs (AMD EPYC)."]}}